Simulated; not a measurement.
{"formula": "YMg6Ag4", "space_group": "P-6m2", "property": "plasma frequency and Fermi velocity", "method": {"name": "r²SCAN", "program": "The DFT code and BoltzTraP2 26.3.1", "known_error": "In our tests on 28 metals, its plasma frequencies missed the measured ones by 13% in the median and were mostly too high, most of all in the magnets Fe and FeSn, at 1.7 and 2.6 times the measured."}, "notes": ["BoltzTraP2 interpolated the bands from 528 irreducible k-points. The sums over the Fermi surface are at 300 K, without spin–orbit coupling. The plasma frequency is Drude's, unscreened. All electrons are taken to have one mean free path λ, which isn't calculated. Correlations that make electrons heavier are left out."], "caution": "The crystal's structure or ground state is in some doubt; see the notes after the results.", "structure": {"cell": {"a": 7.866, "c": 4.284}, "sites": [["Y", "1a", 0, 0, 0], ["Mg", "3j", 0.5333, 0.4667, 0], ["Mg", "3k", 0.1986, 0.8014, 0.5], ["Ag", "1c", "1/3", "2/3", 0], ["Ag", "3k", 0.7995, 0.2005, 0.5]], "relaxed_in": "r²SCAN", "starting_structure": "a calculated one from the Alexandria database"}, "values": {"plasma_frequency_eV": 5.33, "rms_fermi_velocity_1e5_m_per_s": 6.9, "resistivity_times_mean_free_path_1e-16_ohm_m2": 13.2, "lowest_plasma_frequency_eV": 4.69, "highest_plasma_frequency_eV": 6.43, "resistivity_times_mean_free_path_along_best_axis_1e-16_ohm_m2": 9.47, "resistivity_times_mean_free_path_along_worst_axis_1e-16_ohm_m2": 16.4}, "ground_state": {"method": "r²SCAN", "program": "dft", "energy_above_hull_meV_per_atom": 49, "magnetic_order": "none"}, "notes_on_the_results": {"notes": ["The plasma frequency is 4.69 eV in the ab plane and 6.43 along c, with a root mean square of 5.33. On their own k-mesh, these sums have 0.48 states per eV and atom at the Fermi level.", "The resistivity times λ is 16.4 × 10⁻¹⁶ Ω m² in the ab plane and 9.47 along c, with a harmonic mean of 13.2.", "The remaining notes are on the crystal's structure and ground state.", "The crystal's relaxation moved far from the starting structure."]}, "run_times": {"this_property": ["r²SCAN single point with band energies (11 atoms, 225 k-points, bands at 42 k-points): 43 s on 4 vCPUs (Intel Xeon).", "r²SCAN single point with band energies, 6 runs (11 atoms, 225 k-points): from 10 s (bands at 96 k-points) to 45 s (bands at 320 k-points) on 16 vCPUs (Intel Xeon), summing to 3.2 min.", "BoltzTraP2, band interpolation and Boltzmann transport, 4 runs (11 atoms, 7 bands): from 8 s (42 irreducible k-points) to 13 s (528 irreducible k-points) on 4 vCPUs (Intel Xeon), summing to 41 s.", "Together these used 57 vCPU-minutes."]}}